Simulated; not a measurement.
{"formula": "CaCr2S4", "space_group": "Imma", "property": "magnetic ground state among collinear orders", "method": {"name": "r²SCAN", "program": "dft", "known_error": "On insulators without a U in our tests, it told rightly whether a magnet has a net moment or is an antiferromagnet in 124 of 135, missed measured ordered moments by 0.4 μB on average, and gave an order to 9 of 22 that really have none. Its competing phases and elements may have used any of our builds. Put on one zero, their energies agreed within 0.13 meV per atom in nine of ten, but about one magnetic run in fifty ended in another state."}, "notes": ["The moments are spins alone, and a site's is that within a sphere whose radius is about 0.4 of its atom's shortest bond.", "A label such as Cr1 counts that element's sites, in the structure's order."], "caution": "Some of these results are doubtful; see the notes after them.", "structure": {"cell": {"a": 7.258, "b": 7.403, "c": 10.183}, "sites": [["Ca", "4a", 0, 0, 0], ["Cr", "4b", 0, 0, 0.5], ["Cr", "4c", 0.25, 0.25, 0.25], ["S", "8h", 0, 0.0277, 0.2642], ["S", "8i", 0.2209, 0.25, 0.4905]], "relaxed_in": "r²SCAN", "starting_structure": "a calculated one from the Alexandria database"}, "values": {"magnetic_order": "ferromagnetic", "kind_of_order_is_decided_in_this_method": true, "net_moment_μB_per_formula_unit": 6.0, "magnetisation_T": 0.51, "site_moments_μB": {"Cr1": 2.81, "Cr2": 2.84, "S1": -0.07, "S2": -0.07}, "list_of_orders": [{"order": "parallel spins", "energy_meV_per_magnetic_atom": 0}, {"order": "spins opposed in none of the Cr2–Cr2 pairs at 3.63 Å, 1/4 of the Cr1–Cr2 pairs at 3.63 Å and half of the Cr1–Cr1 pairs at 3.70 Å", "energy_meV_per_magnetic_atom": 13.4}, {"order": "spins opposed in none of the Cr2–Cr2 pairs at 3.63 Å, half of the Cr1–Cr2 pairs at 3.63 Å and none of the Cr1–Cr1 pairs at 3.70 Å", "energy_meV_per_magnetic_atom": 18.1}, {"order": "spins opposed in all of the Cr2–Cr2 pairs at 3.63 Å, half of the Cr1–Cr2 pairs at 3.63 Å and none of the Cr1–Cr1 pairs at 3.70 Å", "energy_meV_per_magnetic_atom": 31}]}, "ground_state": {"method": "r²SCAN", "program": "dft", "energy_above_hull_meV_per_atom": 51}, "notes_on_the_results": {"notes": ["By their coarse meshes of k-points, the list's energies can be several meV off.", "This is the lowest state found from 13 collinear starts. The list's distances and energies, per Cr, are from rougher runs with fewer k-points, on the structure relaxed from parallel spins. With the two compared states relaxed and with the full k-points, the best other state lies 12.1 meV per Cr higher. The gap depends on the magnetic order: on the k-points of the final runs in r²SCAN, an order with opposed spins at +12.1 meV per Cr has a gap about 0.4 eV wider than the given order's. The list leaves out further states, from +18.4 up.", "Without a U, the gap in r²SCAN of a compound with moments on an open d shell can be several times too narrow."]}}